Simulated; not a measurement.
{"formula": "BaPtAs2", "space_group": "Cm", "property": "band gap", "method": {"name": "HSE06, without phonons or spin–orbit coupling, but for the values that name the coupling", "program": "dft", "known_error": "In our tests HSE06 closed several narrow gaps, of up to 0.3 eV, and an optical one of 0.75 eV. A zero can also be false where the real crystal has a lower symmetry."}, "structure": {"cell": {"a": 11.345, "b": 3.989, "c": 4.9, "beta": 110.98}, "sites": [["Ba", "2a", 0, 0, 0], ["Pt", "2a", 0.2381, 0, 0.5852], ["As", "2a", 0.6753, 0, 0.8018], ["As", "2a", 0.7944, 0, 0.3388]], "relaxed_in": "r²SCAN+rVV10", "starting_structure": "a calculated one from the Alexandria database"}, "values": {"band_gap_eV": 0.0, "band_gap_with_spin_orbit_eV": 0.0}, "ground_state": {"method": "r²SCAN+rVV10", "program": "dft", "energy_above_hull_meV_per_atom": 91, "band_gap_eV": 0.0, "band_gap_with_spin_orbit_eV": 0.0, "magnetic_order": "none"}, "notes_on_the_results": {"notes": ["The valence and conduction bands overlap, by at least 0.08 eV.", "When HSE06 is made self-consistent with spin–orbit coupling, any gap is still under 0.05 eV.", "The remaining notes are on the crystal's structure and ground state.", "Another structure of this formula, one from the Materials Project in space group Cmcm, lies 78 meV per atom below the crystal."]}, "run_times": {"this_property": ["HSE06 single point with band energies (4 atoms, 147 k-points, bands at 9 k-points): 38 s on 16 vCPUs (Intel Xeon).", "HSE06+SOC single point with band energies (4 atoms, 147 k-points, bands at 4 k-points): 2.4 min on 16 vCPUs (Intel Xeon).", "Together these used 49 vCPU-minutes."]}}